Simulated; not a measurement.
{"formula": "BaSrInNbO6", "space_group": "F-43m", "property": "second-order optical susceptibility", "method": {"name": "r²SCAN perturbation theory to third order, for the electrons at low frequency with the ions held", "program": "The DFT code, with our own scripts for the figures over directions", "known_error": "In our tests on 17 crystals with gaps over 1.5 eV in r²SCAN, a main entry was typically 15% from the one measured with infrared light and at worst 3 times it, in NaNO₂, and small entries were far rougher."}, "notes": ["The response has local fields but no excitons, and keeps r²SCAN's own gap, which is about 4.1 eV on its k-mesh, though a mesh can miss the band edges.", "d is half of χ⁽²⁾, in Voigt's notation with x, y and z along a, b and c. Symmetry, and Kleinman's at low frequency, gives the entries that aren't listed, and all change sign in the inverted crystal.", "A powder's d is Kurtz and Perry's root mean square over orientations, which ignores phase matching. The largest d is a size, without its sign.", "Miller's ratio is the powder's d over the cube of the mean linear susceptibility.", "A direction in square brackets is a lattice vector's.", "The remaining notes are on the crystal's structure and ground state.", "In a wide-gap oxide of Ti, V, Nb, Ta, Mo or W, the gap in r²SCAN is typically 0 to 15% below the measured edge of absorption, by our tests."], "caution": "Some of these results are doubtful; see the notes after them.", "structure": {"cell": {"a": 8.243}, "sites": [["Ba", "4a", 0, 0, 0], ["Sr", "4b", 0.5, 0.5, 0.5], ["In", "4c", 0.25, 0.25, 0.25], ["Nb", "4d", 0.75, 0.75, 0.75], ["O", "24g", 0.5096, 0.25, 0.25]], "relaxed_in": "r²SCAN", "starting_structure": "a calculated one from the Materials Project"}, "values": {"powder_d_pm_per_V": 0.28, "largest_d_with_pump_and_harmonic_polarised_alike_pm_per_V": 0.38, "light_polarised_for_that_d": "along [111]", "d_pm_per_V": {"d14": -0.33}, "refractive_index": 2.095, "miller_ratio_pm_per_V": 0.007}, "ground_state": {"method": "r²SCAN", "program": "dft", "energy_above_hull_meV_per_atom": 23, "magnetic_order": "none"}, "notes_on_the_results": {"notes": ["A vibration at Γ is imaginary, at 123i cm⁻¹, so in r²SCAN the crystal would distort, unless zero-point motion or heat holds it. The values are for the structure as it stands."]}, "run_times": {"this_property": ["r²SCAN DFPT Raman tensors and χ⁽²⁾ with their ground state (10 atoms, 3×3×3 k-mesh, 4×4×4 k-mesh for the density and further k-points of its own for the field's response): 56 s on 16 vCPUs (Intel Xeon)."]}}